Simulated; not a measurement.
{"formula": "Mn20Si12C", "space_group": "P2/m", "property": "relaxed structure and formation energy", "method": {"name": "r²SCAN", "program": "dft", "known_error": "On magnetic metals in our tests, it missed measured formation enthalpies by 0.08 eV per atom and volumes by 2% on average. Its competing phases and elements may have used any of our builds. Put on one zero, their energies agreed within 0.13 meV per atom in nine of ten, but about one magnetic run in fifty ended in another state."}, "notes": ["A learned potential took the relaxation's first steps, and DFT finished it. No distortion of lower symmetry was looked for, except any that an order of spins or orbitals brings, so the crystal may be unstable against one.", "The hull is built from a list of measured and predicted phases of these elements, in the same method. Most of those were relaxed by a learned potential and then loosely by DFT, which in a few left the potential's cell as it was.", "In our tests the cohesive energies of 22 transition metals missed by 0.4 eV per atom on average, and a compound carries its elements' errors in proportion.", "The states at the Fermi level are averaged over about 0.1 eV.", "A label such as Mn1 counts that element's sites, in the structure's order.", "r²SCAN can give a metal moments that are too large, or that the real one lacks, and can choose the wrong order.", "r²SCAN's large moments on Mn made several metals' volumes over 5% too large in our tests."], "values": {"formation_energy_eV_per_atom": -0.364, "energy_above_hull_meV_per_atom": 3, "cohesive_energy_eV_per_atom": 4.25, "band_gap_eV": 0.0, "states_at_fermi_level_per_eV_per_atom": 0.44, "unenhanced_sommerfeld_coefficient_mJ_per_K2_per_mol_of_atoms": 1.04, "density_g_per_cm3": 5.97, "volume_Å3_per_atom": 12.2, "magnetic_order": "ferromagnetic", "kind_of_order_is_decided_in_this_method": true, "net_moment_μB_per_formula_unit": 52.97, "dimensions_of_bonding": 3, "is_polar": false, "nearest_neighbours_Å": {"Mn–C": 2.02, "Mn–Si": 2.4, "Mn–Mn": 2.41}, "neighbours": {"Mn1, Mn2 and Mn3": "8 Mn (2 at 2.41 and 6 at 2.92 to 3.01 Å) and 6 Si at 2.43 to 2.47 Å", "Mn4": "6 Si (2 at 2.40, 2 at 2.41 and 2 at 2.42 Å) and 8 Mn (2 at 2.41 and 6 at 2.93 to 3.00 Å)", "Mn5 and Mn7": "1 C at 2.02 Å, 5 Si at 2.44 to 2.72 Å and 10 Mn at 2.84 to 3.01 Å", "Mn6 and Mn8": "5 Si at 2.43 to 2.66 Å and 10 Mn at 2.91 to 2.98 Å", "Si1, Si2, Si3 and Si4": "9 Mn at 2.40 to 2.72 Å and 2 Si at 2.61 to 2.87 Å", "C": "6 Mn at 2.02 Å [CMn₆ octahedron]"}, "lowest_mixture_of_other_formulas": [{"formula": "Mn5Si3", "space_group": "P6_3/mcm", "share_of_atoms": 0.97, "formation_energy_eV_per_atom": -0.378, "structure_is_from": "the Materials Project"}, {"formula": "C", "share_of_atoms": 0.03}], "energy_above_that_mixture_meV_per_atom": 3}, "structure": {"cell": {"a": 4.816, "b": 12.028, "c": 6.952, "beta": 90.02}, "sites": [["Mn", "2i", 0, 0.3303, 0], ["Mn", "2j", 0.5, 0.3358, 0], ["Mn", "2k", 0, 0.1643, 0.5], ["Mn", "2l", 0.5, 0.1687, 0.5], ["Mn", "2m", 0.2427, 0, 0.2367], ["Mn", "2n", 0.2546, 0.5, 0.7424], ["Mn", "4o", 0.2442, 0.1181, 0.8803], ["Mn", "4o", 0.2488, 0.3792, 0.3804], ["Si", "2m", 0.2656, 0, 0.5939], ["Si", "2n", 0.2427, 0.5, 0.1003], ["Si", "4o", 0.2515, 0.2985, 0.7015], ["Si", "4o", 0.2617, 0.2016, 0.2014], ["C", "1a", 0, 0, 0]], "relaxed_in": "r²SCAN", "before_relaxation": {"source": "a calculated one from the Materials Project", "space_group": "P2/m", "cell": {"a": 4.802, "b": 11.916, "c": 6.867, "beta": 90.06}, "sites": [["Mn", "2i", 0, 0.3316, 0], ["Mn", "2j", 0.5, 0.3345, 0], ["Mn", "2k", 0, 0.1649, 0.5], ["Mn", "2l", 0.5, 0.1674, 0.5], ["Mn", "2m", 0.2418, 0, 0.2381], ["Mn", "2n", 0.248, 0.5, 0.7444], ["Mn", "4o", 0.2405, 0.1186, 0.8807], ["Mn", "4o", 0.2485, 0.3766, 0.3775], ["Si", "2m", 0.2613, 0, 0.5969], ["Si", "2n", 0.25, 0.5, 0.1034], ["Si", "4o", 0.251, 0.3001, 0.6999], ["Si", "4o", 0.2619, 0.2002, 0.2], ["C", "1a", 0, 0, 0]]}}, "notes_on_the_results": {"notes": ["The formation energy is relative to antiferromagnetic δ-Mn (lower in r²SCAN than its usual form), diamond Si and graphite.", "No other structure of this formula was found to lie lower."]}, "run_times": {"relaxation_and_ground_state": ["The learned potential PET-OMat, first guess at the structure, which DFT may not use (33 atoms): 13 s on 4 vCPUs (AMD EPYC).", "r²SCAN single point, 44 runs (spin-polarised): from 13 s (33 atoms, 24 k-points) to 4.0 min (33 atoms, 120 k-points, light settings) on 16 vCPUs (Intel Xeon), summing to 50 min.", "r²SCAN relaxation, 3 runs (33 atoms, 96 k-points, spin-polarised): from 85 s (7 steps) to 2.0 min (6 steps) on 16 vCPUs (Intel Xeon), summing to 5.0 min.", "r²SCAN single point, with its SCF unconverged, 4 runs (33 atoms, 120 k-points, spin-polarised, light settings): 6.5 to 16 min each on 16 vCPUs (Intel Xeon), summing to 42 min.", "r²SCAN single point, 4 runs (33 atoms, 120 k-points, spin-polarised, light settings): 7.9 to 14 min each on 32 vCPUs (Intel Xeon), summing to 42 min.", "r²SCAN single point with band energies (33 atoms, 210 k-points, bands at 193 k-points, spin-polarised): 1.9 min on 16 vCPUs (Intel Xeon).", "Together these used 49 vCPU-hours."]}}